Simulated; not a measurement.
{"formula": "Sc3GaO6", "space_group": "R-3", "property": "point defect", "of": {"defect": "Ni on Sc's site"}, "method": {"name": "r²SCAN supercell at one k-point, searched from several starting structures in PBEsol, corrected for its size, and set against HSE06's band edges", "program": "VASP 6.6.1, with our DFT code for the band edges and the permittivity, and pydefect 0.10.1 for the correction", "known_error": "Twenty-nine levels of Ti to Cu, nearly all in tetrahedral semiconductors, were 0.2 eV from measured ones on average, but both in gaps of over 3.5 eV were 0.8 too high; formation energies were 0.5 eV off for Schottky and Frenkel pairs, nearly all in halides, and a like calculation of neutral oxygen vacancies was 0.8 eV off."}, "notes": ["Charges from +3 to −3 were calculated, in a supercell of 80 atoms whose images lie 10.2 Å apart. There, at one mean-value k-point, away from Γ, VASP relaxed 33 defect structures with PBEsol, and then, with r²SCAN, the best at each charge that the defect held. A relaxation stops, often at its first step in the second functional, once it is predicted to gain under 4 meV more in the first or 8 meV in the second, and that gain is counted. One that runs out of steps may have up to 50 meV left. The size correction (after Kumagai and Oba) uses a static permittivity of 12.9 to 14.4 by axis.", "The remaining notes are on the crystal's structure and ground state.", "The gap in r²SCAN is typically 20 to 30% too narrow, by our tests."], "caution": "Some of these results are doubtful; see the notes after them.", "structure": {"cell": {"a": 8.773, "c": 10.228}, "sites": [["Sc", "18f", 0.0421, 0.2673, 0.2057], ["Ga", "3a", 0, 0, 0], ["Ga", "3b", 0, 0, 0.5], ["O", "18f", 0.0253, 0.2077, 0.4006], ["O", "18f", 0.0272, 0.1867, 0.8791]], "relaxed_in": "r²SCAN", "starting_structure": "a calculated one from the Alexandria database"}, "values": {"host_band_gap_eV": 6.26, "stable_charges": [3, 2, 1, 0, -1, -2, -3], "transition_levels": [{"charges": "+3/+2", "above_valence_band_eV": 0.13, "below_conduction_band_eV": 6.13}, {"charges": "+2/+1", "above_valence_band_eV": 0.41, "below_conduction_band_eV": 5.85}, {"charges": "+1/0", "above_valence_band_eV": 1.5, "below_conduction_band_eV": 4.76}, {"charges": "0/-1", "above_valence_band_eV": 1.95, "below_conduction_band_eV": 4.31}, {"charges": "-1/-2", "above_valence_band_eV": 5.15, "below_conduction_band_eV": 1.11}, {"charges": "-2/-3", "above_valence_band_eV": 5.78, "below_conduction_band_eV": 0.48}], "formation_energy_with_fermi_level_at_valence_band_top_eV": {"+3": -0.33, "+2": -0.2, "+1": 0.21, "0": 1.71, "-1": 3.66, "-2": 8.81, "-3": 14.59}, "formation_energy_with_fermi_level_in_mid_gap_eV": 0.53, "growth_for_these_energies": {"favours_the_defect": "most", "chemical_potentials_from_elements_at_0_K_eV": {"Ni": -1.52, "Sc": -7.99}, "in_equilibrium_with": ["the phases into which the crystal would decompose, in its place", "O₂ gas at 1000 K and 1 bar", "solid Sc₂O₃ from the Materials Project", "solid NiGa₂O₄ from OQMD"]}, "unpaired_electrons": {"+3": 0, "+2": 1, "+1": 0, "0": 1, "-1": 2, "-2": 1, "-3": 0}, "capture_of_a_carrier": {"charge_before": 0, "captures": "electron", "zero_phonon_line_eV": 4.31, "relaxation_energy_eV": 1.1, "mean_phonon_energy_meV": 67, "huang_rhys_factor": 16.5, "classical_barrier_to_nonradiative_capture_eV": 2.35, "emission_peak_if_radiative_eV": 3.21, "emission_width_at_300_K_eV": 0.69}}, "ground_state": {"method": "r²SCAN", "program": "our DFT code", "energy_above_hull_meV_per_atom": 11, "magnetic_order": "none"}, "notes_on_the_results": {"notes": ["Aligned by the mean electrostatic potential, HSE06's valence-band top lies 0.72 eV below r²SCAN's, and its conduction-band bottom 0.58 eV above r²SCAN's, whose gap is 4.96 eV with the supercell's settings. Unless it is said below, a deep level stays put while those edges move, so its depth changes by that edge's shift.", "At a charge of −1, with two unpaired electrons and 85% of the atoms' spin on one Ni, it has 6 O at 2.05 to 2.26 Å, where Sc had 6 O at 2.05 to 2.18 Å. At a charge of −2, with one unpaired electron and 88% of the atoms' spin on one Ni, it has 4 O at 1.93 to 2.23 Å, where Sc had 6 O at 2.05 to 2.18 Å (of which 2 O are now 3.13 Å away), and lies 0.8 Å off the site. At a charge of 0, with one unpaired electron and 76% of the atoms' spin on one Ni, it has 5 O at 1.89 to 2.05 Å, where Sc had 6 O at 2.05 to 2.18 Å (of which 1 O is now 2.45 Å away). At a charge of +1, it has 6 O at 1.92 to 2.05 Å, where Sc had 6 O at 2.05 to 2.18 Å. At a charge of −3, it has 2 O at 1.80 Å, where Sc had 6 O at 2.05 to 2.18 Å (of which 4 O are now 2.52 to 3.35 Å away), and lies 1.3 Å off the site.", "These energies put the crystal 11 meV per atom above its competing phases of other formulas, which is within the functional's error, so it is taken as level with them, which narrows the chemical potentials' range or fixes them.", "At a charge of 0 the defect can capture an electron from the conduction-band bottom, which frees 4.31 eV. The atoms then move, by 1.9 amu^½ Å in mass-weighted distance, and give 1.10 eV to phonons, so the emission peaks at 3.21 eV. Of that relaxation, 0.33 eV is the correction for the cell's size, mostly for the ions' polarisation beyond it. The motion and its forces are only those within the cell. By the forces that set off that motion, the phonons' mean energy is 67 meV, and so the Huang–Rhys factor is 16. That makes the band 0.64 eV wide at half its height in the cold, and 0.69 eV at 300 K. The two states' parabolas cross 2.3 eV up, which is the classical barrier to capture without light. Any error in HSE06's gap passes into these energies. Stiff modes rule the phonons' mean energy, so the Huang–Rhys factor is a lower bound. This isn't the light of a transition within Ni's own d or f shells, which wasn't calculated. The electron is taken from its band's edge, though by this method it first traps itself in this crystal, by perhaps 0.24 eV, which would lower the zero-phonon line by as much. In our tests in GaN, this method's emission peaks were 0.15 to 0.9 eV too low.", "Where Ni has a partly filled d or f shell, its levels are less sure, since r²SCAN misplaces such a shell. That near the valence-band top, and at so high a charge, (+3/+2) may not lie in the gap at all, given the error of the correction for the cell's size. Not every starting structure settled in the search for a distortion that traps a hole at a charge of −3, so a lower state at a charge of −2 may have been missed.", "These further numbers aren't settled. At a charge of −2 the search for a trapped hole found one that is bound by 5.26 eV, but without the hole that structure relaxes in PBEsol to 0.12 eV below the counted one at −3. The distortion that traps the hole costs 0.56 eV, so that its light would peak at 0.44 eV.", "O₂ is taken as no richer than at 1000 K and 1 bar, and all else is at 0 K. With the Fermi level less than 0.11 eV above the valence-band top, or less than 2.60 eV below the conduction-band bottom, its energy is below zero, so it would form until it had pushed the Fermi level back.", "The level (+3/+2) lies inside r²SCAN's own valence band, and would leave the gap if it moved with that edge to HSE06's. The level (+2/+1) lies inside r²SCAN's own valence band, and would leave the gap if it moved with that edge to HSE06's. The level (−2/−3) lies inside r²SCAN's own conduction band, and would leave the gap if it moved with that edge to HSE06's. By this method, the last hole at a charge of +3 and +2 is bound hardly more deeply, if at all, than one that traps itself in the perfect crystal, which gains 0.46 eV with its self-interaction avoided. So it may belong or pass to the host, and those charges may not be stable. Its structure at a charge of +3 and +2 isn't described here, and may differ by bonds that are broken or made. Only the nearest neighbours are listed, so longer bonds may be left out. HSE06 often makes so wide a gap too narrow, by a few tenths of an eV or, in the widest, by over 2 eV, so levels may lie further from one edge or both than is given, and one just inside the true gap may be missed. The edges' error also passes into the formation energies of charged states, and of those with a shallow or localised carrier.", "The remaining notes are on the crystal's structure and ground state.", "Learned potentials relaxed some other structures of this formula and put them higher, and DFT didn't calculate them, so one may still be lower."]}, "run_times": {"this_property": ["Our DFT code, r²SCAN single point (20 atoms, 54 k-points): 9 s on 4 vCPUs (Intel Xeon Platinum 8259CL).", "Our DFT code, HSE06 single point with band energies (20 atoms, 3×3×3 k-mesh, bands at 4 k-points): 95 s on 16 vCPUs (Intel Xeon).", "Our DFT code, r²SCAN single point with band energies (20 atoms, 81 k-points, bands at 4 k-points): 8 s on 4 vCPUs (Intel Xeon 6975P-C).", "Our DFT code, r²SCAN DFPT Γ-point phonons, permittivity and Born charges with their ground state (20 atoms, 54 k-points, further k-points of its own for the field's response): 75 s on 4 vCPUs (AMD EPYC 9R45).", "pydefect, finite-size charge corrections, 43 runs: 2 to 3 s each on 4 vCPUs, summing to 1.8 min.", "Its runs, timed or not, include those on the perfect crystal, and any on an element, but not those behind its hull of competing phases."]}}